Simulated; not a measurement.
{"material": "amorphous Si₈₁Na₁₁B₈ oxide", "family": "silicate glasses and oxynitrides", "design": {"base": "Si", "second": "B", "second_percent": 8, "third": "Na", "third_percent": 11, "fourth": null, "fourth_percent": 0, "nitrogen": 0}, "nominal_atomic_percent": {"B": 2.86, "Na": 3.94, "O": 64.22, "Si": 28.98}, "method": "One cell of this glass, which learned potentials quenched from the melt and DFT then relaxed. One cell's values scatter about the glass's. Springs kept the hot anions from pairing. So fast a quench leaves more disorder than a real glass has, and the composition may really crystallise or unmix. VASP then calculated the cells in r²SCAN+rVV10 at one k-point, without spin. A cell counts as relaxed if no force is over 0.15 eV/Å. A learned potential proposes how the ions follow a strain or a field, and directions in which it slides are pinned. That can leave one cell's modulus a fifth too high. The moduli are Voigt's averages, an upper bound. Neighbours are counted within 1.32 times the cation's usual distance to its three nearest anions, and their means are over the cations. The mean bond length averages each kind of bond's median. The formation energy is from the elements' crystals and molecules, whose runs had their own cutoff and k-meshes, with no correction. The electrons' responses are plain r²SCAN's. The spectrum is of independent electrons on a finer mesh, with the empty bands raised by HSE06's shift. Tauc's line is fitted where α is 30,000 to 200,000 per cm, and no gap is given where it ends well below the cells' lowest transitions. The index is at 633 nm, from ε∞ in a finite field, with that spectrum's dispersion.", "check_against_measurements": {"summary": "Against measurements on dense films and bulk glasses of oxides and oxynitrides, this method's mean error, and its root-mean-square error in a change, were: density 1% low and 5% (45 cases); Young's modulus 18% low and 21% (29 cases); index 1% high and 3% (34 cases); dielectric constant κ 3% low and 37% (76 cases); Tauc gap 13% low and 23% (31 cases, and 1 with no value). Over amorphous materials of all sorts, they were 1% high and 2% for 50 bond lengths, and 1% high and 13% for 53 coordination numbers. No formation energy or thermal conductivity was compared.", "properties": {"density": {"bar": "met", "least_change_taken_as_resolved": "12%"}, "Young's modulus": {"bar": "missed, with an error in a change of 21% (23% among films), against a bar of 11% and 64% for predicting no change", "least_change_taken_as_resolved": "26%"}, "refractive index": {"bar": "missed, with an error in a change of 4.1% among films, against a bar of 3.5% and 19% for predicting no change", "least_change_taken_as_resolved": "7%"}, "dielectric constant κ": {"bar": "missed, with an error in a change of 37% (45% among films), against a bar of 15% and 90% for predicting no change", "least_change_taken_as_resolved": "57%"}, "Tauc gap": {"bar": "missed, with an error in a change of 23%, against a bar of 9% and 39% for predicting no change", "least_change_taken_as_resolved": "26%"}, "mean bond length": {"bar": "missed, with an error in a change of 2.7% among films, against a bar of 2% and 22% for predicting no change", "least_change_taken_as_resolved": "4%"}, "mean coordination number": {"bar": "missed, with an error in a change of 13% (15% among films), against a bar of 10% and 69% for predicting no change", "least_change_taken_as_resolved": "17%"}}}, "atoms_in_the_cell": {"B": 3, "Na": 3, "O": 64, "Si": 29}, "density_g_per_cm3": 2.215, "youngs_modulus_gpa": 51.152, "mean_coordination": 4.029, "mean_bond_length_angstrom": 1.706, "formation_energy_ev_per_atom": -2.898, "static_dielectric_constant": 4.053, "refractive_index": 1.468, "tauc_gap_ev": 7.744, "bulk_modulus_gpa": 36.852, "shear_modulus_gpa": 20.16, "electronic_dielectric_constant": 2.132, "hse06_gap_between_levels_at_gamma_ev": 5.456, "failures": [], "structure_from_the_learned_potential": {"cubic_cell_side_angstrom": 11.344, "positions_angstrom": {"B": [[6.651, 9.742, 7.931], [0.9, 9.503, 3.999], [7.725, 11.023, 2.711]], "Na": [[5.939, 1.633, 11.007], [9.16, 10.385, 9.722], [6.997, 7.205, 9.063]], "O": [[9.156, 2.615, 0.64], [1.585, 0.972, 9.093], [5.193, 6.192, 10.722], [1.537, 8.147, 0.395], [5.631, 8.738, 7.801], [4.066, 9.115, 5.74], [10.501, 1.649, 9.894], [2.186, 5.38, 6.577], [1.362, 6.489, 4.384], [10.047, 4.519, 7.511], [10.942, 4.698, 3.504], [4.457, 4.078, 6.436], [3.567, 0.765, 0.572], [8.373, 3.235, 9.579], [6.666, 10.201, 2.379], [1.452, 9.044, 2.843], [6.3, 11.003, 7.414], [9.433, 3.516, 5.213], [9.53, 6.683, 8.831], [4.011, 0.942, 7.993], [11.077, 6.626, 6.418], [5.537, 1.75, 5.968], [10.914, 9.356, 4.239], [8.54, 6.655, 0.11], [9.572, 8.313, 2.152], [1.017, 6.105, 1.855], [1.266, 10.879, 1.008], [3.751, 5.066, 8.766], [1.212, 1.992, 0.193], [7.725, 0.972, 2.287], [6.212, 2.071, 8.541], [8.045, 0.753, 10.498], [7.766, 9.373, 8.476], [3.347, 2.384, 4.736], [8.752, 10.489, 3.445], [5.871, 7.944, 1.203], [4.793, 3.5, 10.773], [3.368, 10.501, 9.863], [7.254, 5.829, 3.815], [6.324, 4.758, 8.935], [3.553, 6.715, 1.402], [2.078, 5.654, 10.864], [3.475, 9.587, 1.113], [2.345, 10.378, 7.45], [7.926, 9.262, 0.307], [7.604, 3.573, 2.498], [5.587, 10.391, 11.309], [6.361, 7.704, 5.467], [5.56, 3.735, 4.081], [10.255, 8.172, 10.896], [5.691, 5.326, 1.882], [1.003, 3.543, 9.538], [2.06, 1.551, 2.63], [4.42, 6.676, 6.791], [1.702, 10.085, 4.935], [2.158, 4.175, 3.247], [0.631, 2.563, 4.613], [9.892, 2.255, 3.058], [7.639, 3.548, 7.034], [10.813, 5.389, 10.798], [0.671, 5.979, 8.67], [8.323, 5.901, 6.127], [1.869, 8.012, 6.525], [8.719, 7.977, 4.55]], "Si": [[7.648, 6.853, 4.989], [2.526, 9.434, 6.164], [0.871, 5.067, 9.988], [6.444, 9.434, 0.975], [6.503, 4.601, 3.073], [4.937, 4.76, 9.888], [5.542, 1.064, 7.452], [0.724, 2.016, 9.99], [5.116, 8.074, 6.432], [8.586, 2.353, 2.112], [2.033, 0.995, 1.128], [1.05, 5.366, 3.261], [9.843, 6.621, 10.431], [8.851, 4.381, 6.425], [8.983, 1.997, 10.477], [3.99, 10.638, 11.342], [3.701, 5.289, 7.177], [2.826, 0.05, 8.6], [10.573, 3.242, 4.12], [5.105, 6.517, 0.964], [10.634, 5.982, 7.825], [2.073, 6.656, 0.78], [4.751, 2.997, 5.284], [1.312, 6.615, 5.992], [9.036, 8.152, 0.659], [9.464, 9.034, 3.61], [7.133, 3.399, 8.562], [1.876, 9.407, 1.348], [2.063, 2.652, 3.819]]}}, "structure_relaxed_by_dft": {"cubic_cell_side_angstrom": 11.33, "positions_angstrom": {"B": [[6.636, 9.715, 7.975], [0.905, 9.48, 3.978], [7.723, 11.017, 2.693]], "Na": [[5.938, 1.621, 10.994], [9.171, 10.373, 9.711], [6.967, 7.178, 9.076]], "O": [[9.158, 2.611, 0.635], [1.576, 0.968, 9.08], [5.168, 6.186, 10.715], [1.542, 8.148, 0.353], [5.607, 8.713, 7.83], [4.071, 9.094, 5.742], [10.484, 1.655, 9.868], [2.176, 5.358, 6.565], [1.371, 6.493, 4.369], [10.047, 4.505, 7.518], [10.926, 4.704, 3.504], [4.46, 4.06, 6.442], [3.572, 0.774, 0.554], [8.353, 3.237, 9.579], [6.65, 10.2, 2.374], [1.433, 9.029, 2.805], [6.276, 10.98, 7.469], [9.432, 3.509, 5.219], [9.503, 6.671, 8.813], [3.992, 0.956, 7.982], [11.06, 6.608, 6.397], [5.538, 1.733, 5.97], [10.91, 9.324, 4.24], [8.512, 6.642, 0.101], [9.57, 8.269, 2.152], [0.997, 6.124, 1.84], [1.268, 10.881, 0.982], [3.726, 5.042, 8.765], [1.211, 2.014, 0.178], [7.709, 0.985, 2.283], [6.192, 2.075, 8.546], [8.035, 0.743, 10.491], [7.755, 9.334, 8.509], [3.352, 2.39, 4.723], [8.771, 10.471, 3.388], [5.865, 7.938, 1.199], [4.78, 3.491, 10.782], [3.362, 10.485, 9.839], [7.248, 5.83, 3.822], [6.302, 4.759, 8.934], [3.538, 6.718, 1.408], [2.076, 5.635, 10.855], [3.475, 9.582, 1.106], [2.336, 10.366, 7.43], [7.929, 9.26, 0.319], [7.61, 3.588, 2.491], [5.588, 10.378, 11.279], [6.362, 7.687, 5.501], [5.572, 3.73, 4.089], [10.246, 8.153, 10.881], [5.678, 5.329, 1.894], [1.0, 3.546, 9.489], [2.068, 1.563, 2.611], [4.405, 6.656, 6.8], [1.728, 10.056, 4.902], [2.155, 4.185, 3.224], [0.643, 2.569, 4.606], [9.887, 2.256, 3.053], [7.628, 3.545, 7.037], [10.794, 5.37, 10.772], [0.672, 6.0, 8.66], [8.327, 5.892, 6.134], [1.862, 7.999, 6.517], [8.701, 7.979, 4.552]], "Si": [[7.645, 6.848, 5.001], [2.528, 9.417, 6.149], [0.873, 5.064, 9.964], [6.439, 9.429, 0.971], [6.503, 4.601, 3.075], [4.914, 4.75, 9.888], [5.53, 1.06, 7.46], [0.719, 2.025, 9.961], [5.107, 8.053, 6.453], [8.581, 2.357, 2.106], [2.036, 1.012, 1.108], [1.044, 5.376, 3.244], [9.821, 6.603, 10.412], [8.849, 4.369, 6.43], [8.97, 1.992, 10.463], [3.99, 10.628, 11.316], [3.688, 5.267, 7.174], [2.814, 0.049, 8.581], [10.566, 3.241, 4.118], [5.089, 6.514, 0.972], [10.619, 5.981, 7.812], [2.064, 6.659, 0.768], [4.758, 2.984, 5.283], [1.311, 6.602, 5.978], [9.025, 8.134, 0.661], [9.465, 9.014, 3.601], [7.114, 3.401, 8.563], [1.871, 9.404, 1.322], [2.07, 2.661, 3.802]]}}, "run_times": ["melt and quench on the learned potential PET-MAD-S 1.6 (with VASP's single points, to correct its pressure), 6 runs (98 to 102 atoms): 5,815 to 9,547 s each on 4 vCPUs (AMD EPYC).", "r²SCAN+rVV10 relaxation in VASP, 6 runs (98 to 102 atoms): 275 to 2,657 s each on 16 vCPUs (AMD EPYC, Intel Xeon).", "r²SCAN response to a field in VASP, 4 runs (98 to 102 atoms): 1,157 to 1,918 s each on 16 vCPUs (AMD EPYC).", "r²SCAN response to a field in VASP (again, by damped steps, as the Born charges had missed their sum rule), 3 runs (99 to 102 atoms): 965 to 1,435 s each on 16 vCPUs (Intel Xeon).", "r²SCAN+rVV10 force constants in VASP, 4 runs (98 to 102 atoms): 546 to 1,412 s each on 16 vCPUs (AMD EPYC, Intel Xeon).", "r²SCAN+rVV10 elastic constants in VASP, 6 runs (98 to 102 atoms): 1,599 to 2,388 s each on 16 vCPUs (AMD EPYC, Intel Xeon).", "HSE06 levels in VASP, 4 runs (98 to 102 atoms): 125 to 173 s each on 16 vCPUs (AMD EPYC).", "r²SCAN optical spectrum in VASP, 4 runs (98 to 102 atoms): 533 to 931 s each on 16 vCPUs (AMD EPYC)."]}